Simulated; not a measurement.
{"formula": "RuSi2", "space_group": "Cmce", "property": "phonon spectrum", "method": {"name": "harmonic phonons by finite displacements in r²SCAN", "program": "The DFT code for the forces and phonopy 4.13 for the interpolation, with our own scripts for the force constants and sums", "known_error": "In our tests of r²SCAN on insulators without moments, the highest optical frequency at Γ, without any longitudinal shift, was typically 1.3% from the measured one (91 crystals) and the entropy at 298 K 1.2% (62), with nine in ten within about 6 and 4%, but one soft polar mode was 30% too low."}, "notes": ["The force constants are from frozen waves at 6 distinct wavevectors, on a superlattice that is at least 12 Å across.", "The LO–TO splitting is from Born charges and ε∞ found by perturbation theory with r²SCAN.", "The sums over the modes are given whether or not the crystal survives to each temperature, and leave out anharmonicity and thermal expansion.", "An instability between the calculated wavevectors could be missed, as could a weak one to a uniform strain.", "The Debye temperature is that of a Debye spectrum with the same mean frequency, and can lie far from the usual one, which rests on the sound waves.", "The dispersion's lines are in the reciprocal axes of the conventional cell, and run from Γ up to the wave that doubles the primitive cell. A point with * is interpolated, which is least sure for the lowest branches, and can make a real mode imaginary. At ζ = 0 the longitudinal modes have their shift for that direction.", "Wavevectors q are in the reciprocal axes of the conventional cell.", "The remaining notes are on the crystal's structure and ground state.", "In an intermetallic compound, boride, carbide or silicide of a transition metal, the gap in r²SCAN can be too wide as well as too narrow."], "structure": {"cell": {"a": 10.136, "b": 8.071, "c": 8.172}, "sites": [["Ru", "8d", 0.2148, 0, 0], ["Ru", "8f", 0, 0.1887, 0.1829], ["Si", "16g", 0.1269, 0.0508, 0.7248], ["Si", "16g", 0.1277, 0.2227, 0.4441]], "relaxed_in": "r²SCAN", "starting_structure": "a calculated one from the Materials Project"}, "values": {"has_imaginary_modes": false, "highest_frequency_cm-1": 477, "optical_frequencies_at_gamma_cm-1": [145, 152, 155, 160, 163, 169, 170, 175, 201, 206, 207, 223, 224, 232, 233, 236, 242, 244, 245, 245, 251, 252, 253, 257, 260, 261, 266, 271, 276, 283, 286, 289, 297, 308, 315, 327, 336, 336, 337, 338, 344, 348, 351, 355, 358, 360, 361, 365, 366, 370, 381, 384, 384, 391, 393, 395, 399, 402, 403, 415, 420, 428, 431, 433, 446, 460, 461, 463, 476], "frequencies_at_zone_boundary_cm-1": {"q = (0, 0, 1/2)": [85, 85, 92, 92, 147, 147, 169, 169, 179, 179, 196, 196, 198, 198, 210, 210, 224, 224, 238, 238, 242, 242, 248, 248, 256, 256, 262, 262, 274, 274, 274, 274, 282, 282, 303, 303, 314, 314, 323, 323, 341, 341, 342, 342, 354, 354, 359, 359, 360, 360, 364, 364, 387, 387, 389, 389, 394, 394, 394, 394, 404, 404, 414, 414, 434, 434, 456, 456, 461, 461, 470, 470], "q = (1/2, 1/2, 0)": [102, 102, 110, 110, 164, 164, 178, 178, 186, 186, 191, 191, 193, 193, 201, 201, 204, 204, 239, 239, 244, 244, 250, 250, 264, 264, 268, 268, 274, 274, 277, 277, 288, 288, 289, 289, 297, 297, 317, 317, 329, 329, 340, 340, 350, 350, 361, 361, 364, 364, 373, 373, 376, 376, 386, 386, 393, 393, 405, 405, 413, 413, 424, 424, 436, 436, 451, 451, 460, 460, 465, 465], "q = (1/2, 1/2, 1/2)": [125, 125, 138, 138, 140, 140, 153, 153, 191, 191, 194, 194, 202, 202, 209, 209, 215, 215, 230, 230, 233, 233, 243, 243, 264, 264, 266, 266, 276, 276, 280, 280, 286, 286, 287, 287, 306, 306, 311, 311, 335, 335, 337, 337, 348, 348, 356, 356, 361, 361, 372, 372, 378, 378, 384, 384, 396, 396, 404, 404, 417, 417, 425, 425, 440, 440, 452, 452, 459, 459, 465, 465], "q = (1, 0, 0)": [135, 136, 142, 144, 151, 153, 154, 158, 160, 174, 174, 175, 187, 198, 202, 209, 209, 209, 227, 241, 242, 247, 248, 252, 258, 260, 260, 262, 264, 266, 271, 279, 282, 282, 285, 286, 314, 320, 328, 328, 335, 337, 339, 339, 353, 354, 358, 361, 365, 376, 377, 379, 380, 383, 383, 386, 389, 390, 399, 408, 411, 418, 422, 423, 426, 429, 431, 446, 449, 462, 470, 477], "q = (1, 0, 1/2)": [142, 142, 145, 145, 148, 148, 154, 154, 177, 177, 178, 178, 194, 194, 197, 197, 224, 224, 230, 230, 239, 239, 254, 254, 255, 255, 261, 261, 266, 266, 274, 274, 276, 276, 286, 286, 323, 323, 327, 327, 328, 328, 341, 341, 347, 347, 365, 365, 366, 366, 382, 382, 382, 382, 385, 385, 386, 386, 399, 399, 413, 413, 425, 425, 426, 426, 444, 444, 454, 454, 474, 474]}, "dispersion_cm-1": {"(ζ, 0, 0)": {"ζ = 0": [0, 0, 0, 145, 152, 155, 160, 163, 169, 170, 175, 201, 206, 207, 223, 224, 232, 233, 236, 242, 244, 245, 245, 251, 252, 254, 257, 260, 261, 266, 271, 276, 286, 289, 297, 308, 315, 324, 336, 336, 337, 338, 344, 348, 351, 355, 358, 360, 361, 365, 366, 370, 381, 384, 384, 391, 393, 395, 398, 399, 402, 403, 415, 420, 428, 431, 433, 447, 460, 461, 465, 476], "ζ = 1/2*": [74, 76, 113, 150, 154, 159, 159, 161, 162, 173, 176, 187, 198, 199, 205, 217, 217, 229, 242, 244, 247, 247, 252, 254, 257, 260, 261, 263, 273, 275, 277, 279, 281, 288, 289, 295, 298, 298, 301, 323, 336, 337, 340, 350, 351, 354, 354, 366, 367, 369, 374, 377, 379, 382, 383, 390, 393, 395, 401, 409, 412, 417, 417, 423, 425, 430, 436, 445, 457, 461, 462, 475], "ζ = 1": [135, 136, 142, 144, 151, 153, 154, 158, 160, 174, 174, 175, 187, 198, 202, 209, 209, 209, 227, 241, 242, 247, 248, 252, 258, 260, 260, 262, 264, 266, 271, 279, 282, 282, 285, 286, 314, 320, 328, 328, 335, 337, 339, 339, 353, 354, 358, 361, 365, 376, 377, 379, 380, 383, 383, 386, 389, 390, 399, 408, 411, 418, 422, 423, 426, 429, 431, 446, 449, 462, 470, 477]}, "(0, ζ, 0)": {"ζ = 0": [0, 0, 0, 145, 152, 155, 160, 163, 169, 170, 175, 201, 206, 207, 223, 224, 232, 233, 236, 242, 244, 245, 245, 251, 252, 253, 257, 260, 261, 266, 271, 276, 283, 286, 289, 308, 315, 327, 336, 336, 337, 338, 341, 344, 349, 355, 358, 360, 361, 365, 366, 370, 376, 381, 384, 384, 391, 393, 395, 399, 402, 403, 415, 428, 431, 433, 447, 453, 461, 463, 474, 476], "ζ = 1/2*": [87, 91, 142, 146, 150, 153, 163, 165, 174, 179, 179, 188, 189, 195, 197, 214, 218, 232, 232, 232, 244, 245, 246, 248, 255, 259, 260, 264, 268, 271, 274, 276, 279, 284, 286, 303, 317, 319, 323, 327, 328, 335, 345, 347, 348, 352, 354, 357, 366, 369, 372, 373, 379, 380, 380, 381, 390, 395, 398, 405, 410, 411, 419, 429, 432, 439, 440, 451, 452, 466, 469, 476], "ζ = 1": [135, 136, 142, 144, 151, 153, 154, 158, 160, 174, 174, 175, 187, 198, 202, 209, 209, 209, 227, 241, 242, 247, 248, 252, 258, 260, 260, 262, 264, 266, 271, 279, 282, 282, 285, 286, 314, 320, 328, 328, 335, 337, 339, 339, 353, 354, 358, 361, 365, 376, 377, 379, 380, 383, 383, 386, 389, 390, 399, 408, 411, 418, 422, 423, 426, 429, 431, 446, 449, 462, 470, 477]}, "(0, 0, ζ)": {"ζ = 0": [0, 0, 0, 145, 152, 155, 160, 163, 169, 170, 175, 201, 206, 207, 223, 224, 232, 233, 236, 242, 245, 245, 245, 251, 252, 253, 257, 260, 261, 266, 271, 276, 283, 286, 297, 308, 315, 324, 327, 336, 337, 338, 344, 348, 351, 355, 358, 360, 361, 365, 366, 366, 370, 381, 384, 384, 393, 395, 399, 399, 402, 415, 415, 420, 428, 433, 447, 460, 461, 463, 465, 476], "ζ = 1/4*": [43, 47, 77, 125, 133, 152, 167, 172, 173, 186, 187, 195, 199, 204, 210, 222, 229, 230, 235, 238, 241, 245, 249, 251, 251, 256, 261, 262, 263, 270, 271, 280, 283, 283, 298, 310, 316, 316, 324, 330, 338, 339, 345, 347, 351, 356, 358, 358, 361, 363, 364, 367, 378, 382, 387, 388, 392, 396, 398, 398, 401, 410, 415, 416, 433, 433, 450, 459, 462, 464, 465, 474], "ζ = 1/2": [85, 85, 92, 92, 147, 147, 169, 169, 179, 179, 196, 196, 198, 198, 210, 210, 224, 224, 238, 238, 242, 242, 248, 248, 256, 256, 262, 262, 274, 274, 274, 274, 282, 282, 303, 303, 314, 314, 323, 323, 341, 341, 342, 342, 354, 354, 359, 359, 360, 360, 364, 364, 387, 387, 389, 389, 394, 394, 394, 394, 404, 404, 414, 414, 434, 434, 456, 456, 461, 461, 470, 470]}}, "density_of_states": {"bin_width_cm-1": 25, "percent_of_modes": [0, 0, 0, 1, 2, 3, 6, 7, 6, 8, 10, 8, 4, 8, 9, 10, 7, 5, 6, 0]}, "mean_frequency_cm-1": 302, "mean_frequency_by_element_cm-1": {"Ru": 220, "Si": 343}, "debye_temperature_of_the_mean_frequency_K": 579, "widest_gap_cm-1": 0, "zero_point_energy_meV_per_atom": 56.1, "vibrational_free_energy_meV_per_atom": {"50 K": 56, "100 K": 55, "200 K": 47, "298 K": 31, "600 K": -57, "1000 K": -231}, "vibrational_entropy_J_per_K_mol_atoms": {"50 K": 0.5, "100 K": 3.3, "200 K": 11.9, "298 K": 19.5, "600 K": 35.3, "1000 K": 47.6}, "isochoric_heat_capacity_J_per_K_mol_atoms": {"50 K": 1.6, "100 K": 7.6, "200 K": 17.0, "298 K": 20.7, "600 K": 23.8, "1000 K": 24.5}, "isochoric_specific_heat_at_298_K_J_per_g_K": 0.396, "mean_on_site_force_constant_N_per_m": {"Ru": 320, "Si": 206}, "rms_displacement_along_one_axis_at_298_K_Å": {"Ru": 0.049, "Si": 0.061}, "rms_displacement_along_one_axis_at_0_K_Å": {"Ru": 0.029, "Si": 0.044}, "rms_displacement_by_axis_at_298_K_Å": {"Ru": {"a": 0.05, "b": 0.049, "c": 0.048}, "Si": {"a": 0.061, "b": 0.06, "c": 0.061}}}, "ground_state": {"method": "r²SCAN", "program": "dft", "energy_above_hull_meV_per_atom": 0, "magnetic_order": "none"}, "notes_on_the_results": {"notes": ["The optical frequencies at Γ are without the shift of the longitudinal modes, which takes none above the highest.", "The zone's boundary is listed only where a wave doubles the cell. The softest mode there has 69% of its kinetic energy on Ru and 31% on Si, and moves the atoms mostly along b. Ru moves furthest.", "The spectrum has no gap wider than 6 cm⁻¹."]}, "run_times": {"this_property": ["r²SCAN single point, 87 runs: from 23 s (24 atoms, 256 k-points) to 2.4 min (48 atoms, 128 k-points) on 16 vCPUs (AMD EPYC), summing to 2.3 h.", "r²SCAN DFPT permittivity and Born charges with their ground state (24 atoms, 128 k-points, further k-points of its own for the field's response): 6 s on one H100 GPU.", "phonopy, phonon spectrum and thermal properties from given force constants (24 atoms): 4 s on 4 vCPUs (AMD EPYC).", "phonopy, phonon density of states from given force constants (24 atoms): 2 s on 4 vCPUs (AMD EPYC).", "phonopy, phonon dispersion from given force constants (24 atoms): 2 s on 4 vCPUs (AMD EPYC).", "Together these used 37 vCPU-hours and 6 s of an H100."]}}